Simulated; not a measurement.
{"series": "Wet etching by HCl, with 3 further water molecules: M(OH)F(H₂O)–NHM(OH)₂(H₂O)", "what_changes": "the element M", "about": "These values are gathered from the members' own records, and the series may have further members that aren't given here. A pair of members is compared in the methods that have both. The methods disagree on it if two put it in opposite orders, each by more than any stated margin, and it's otherwise too close to tell if one is within that margin. Signs are counted likewise. A percentage is null where the mean size is within the margin. Agreement between methods doesn't show that they're right.", "quantities": [{"quantity": "the free-energy barrier at 25 °C, in kJ/mol, as the largest rise from the separate reactants, their complex or an intermediate", "methods_and_checks": ["Each cluster is a free molecule, whose name gives the bond that breaks after a dash, or as atoms 1 and 2 of its SMILES, and one step's rate isn't a film's etch rate. The functionals' values are def2-TZVPD single points by PySCF 2.15.1, in SMD water unless another continuum is named, on B3LYP-D4's structures, which a learned potential proposed, and with B3LYP-D4's vibrations. Any CCSD(T) is Psi4 1.11's DLPNO, with MP2's correction to the basis limit and ωB97M-V's solvation. The separate reactants are the cluster alone, and the etchant with its waters, each at 1 mol/L but for water, which is pure. Every method's barrier is along the path whose top is the lowest found by ωB97M-V, though it may start from a minimum beside that path, and every method's highest free energy is on that same path, which needn't be the lowest by the other methods. These calculations missed their check against measurements. ωB97M-V's barriers are 13 kJ/mol (17%) off on average for molecules in water, and order 49 of 53 clearly different pairs rightly, but its differences are about as far off as the measured ones are large. Against films' etch rates it's 27 kJ/mol (30%) off for Si, Ge and their compounds, and 44 (54%) too low for metals' oxides. It orders only 24 of 35 clear pairs of films rightly, and wrongly makes nitride faster than silica in dilute HF, and Ge slower than Si in H₂O₂.", "A metal starts with at most four neighbours here, fewer than it has in many solids, and so may react far more easily than its film. Its levels include its uptake of water, which is taken to be fast, so they aren't like for like with a nonmetal's. It can take up only the case's own few waters, which it shares with any second metal, so it may still have too few.", "The etchant's parts start together, and the cost of bringing them together from a dilute bath is left out."], "members": [{"member": "Al(OH)F(H₂O)–NHAl(OH)₂(H₂O)", "note": "Binding first. Its zero leaves out the coming together of Cl⁻ and H₃O⁺ from a dilute bath, whose free energy is +22 kJ/mol by ωB97M-V at 1 mol/L, from three waters round each. The cluster's form has NH₂(Al)(Al) and OH(Al) in place of the named form's NH(Al)(Al) and OH₂(Al), since none was found that is clearly lower by ωB97M-V.", "ωB97M-V": 87.6, "PBE0-D3(BJ)": 84.4, "r²SCAN-D4": 84.2, "LC-ωPBE-D3(BJ)": 87.5, "ωB97M-V in C-PCM": 92.3}, {"member": "Ga(OH)F(H₂O)–NHGa(OH)₂(H₂O)", "note": "Binding first. Its zero leaves out the coming together of Cl⁻ and H₃O⁺ from a dilute bath, whose free energy is +22 kJ/mol by ωB97M-V at 1 mol/L, from three waters round each. The cluster's form has NH₂(Ga)(Ga) and OH(Ga) in place of the named form's NH(Ga)(Ga) and OH₂(Ga), since none was found that is clearly lower by ωB97M-V.", "ωB97M-V": 55.3, "PBE0-D3(BJ)": 60.3, "r²SCAN-D4": 55.1, "LC-ωPBE-D3(BJ)": 62.0, "ωB97M-V in C-PCM": 46.9}, {"member": "In(OH)F(H₂O)–NHIn(OH)₂(H₂O)", "note": "Binding first. Its zero leaves out the coming together of Cl⁻ and H₃O⁺ from a dilute bath, whose free energy is +22 kJ/mol by ωB97M-V at 1 mol/L, from three waters round each. The cluster's form has NH₂(In)(In) and OH(In) in place of the named form's NH(In)(In) and OH₂(In), since none was found that is clearly lower by ωB97M-V. Its record lists a doubt.", "ωB97M-V": 66.0, "PBE0-D3(BJ)": 59.4, "r²SCAN-D4": 59.0, "LC-ωPBE-D3(BJ)": 66.6, "ωB97M-V in C-PCM": 70.8}, {"member": "Sc(OH)F(H₂O)–NHSc(OH)₂(H₂O)", "note": "Binding first. Its zero leaves out the coming together of Cl⁻ and H₃O⁺ from a dilute bath, whose free energy is +22 kJ/mol by ωB97M-V at 1 mol/L, from three waters round each. The cluster's form has NH₂(Sc)(Sc) and OH(Sc) in place of the named form's NH(Sc)(Sc) and OH₂(Sc), since none was found that is clearly lower by ωB97M-V.", "ωB97M-V": 54.3, "PBE0-D3(BJ)": 47.2, "r²SCAN-D4": 44.6, "LC-ωPBE-D3(BJ)": 51.6, "ωB97M-V in C-PCM": 54.6}], "agreement": {"margin": 4.0, "all methods": {"on_each_member's_sign": {"agree": 4, "disagree": 0}, "on_each_pair's_order": {"agree": 4, "disagree": 1, "too_close_to_tell": 1}}, "PBE0-D3(BJ) against ωB97M-V": {"on_each_member's_sign": {"agree": 4, "disagree": 0}, "on_each_pair's_order": {"agree": 4, "disagree": 0, "too_close_to_tell": 2}, "mean_difference": -2.97, "mean_absolute_difference_as_percent_of_the_mean_size": 8.3, "mean_absolute_difference_in_changes_between_members_as_percent_of_their_mean_size": 35.9}, "r²SCAN-D4 against ωB97M-V": {"on_each_member's_sign": {"agree": 4, "disagree": 0}, "on_each_pair's_order": {"agree": 4, "disagree": 0, "too_close_to_tell": 2}, "mean_difference": -5.07, "mean_absolute_difference_as_percent_of_the_mean_size": 7.7, "mean_absolute_difference_in_changes_between_members_as_percent_of_their_mean_size": 29.0}, "LC-ωPBE-D3(BJ) against ωB97M-V": {"on_each_member's_sign": {"agree": 4, "disagree": 0}, "on_each_pair's_order": {"agree": 5, "disagree": 0, "too_close_to_tell": 1}, "mean_difference": 1.13, "mean_absolute_difference_as_percent_of_the_mean_size": 3.8, "mean_absolute_difference_in_changes_between_members_as_percent_of_their_mean_size": 26.1}, "ωB97M-V in C-PCM against ωB97M-V": {"on_each_member's_sign": {"agree": 4, "disagree": 0}, "on_each_pair's_order": {"agree": 5, "disagree": 0, "too_close_to_tell": 1}, "mean_difference": 0.35, "mean_absolute_difference_as_percent_of_the_mean_size": 6.9, "mean_absolute_difference_in_changes_between_members_as_percent_of_their_mean_size": 39.8}}}, {"quantity": "the path's highest free energy above the separate reactants at 25 °C, in kJ/mol", "methods_and_checks": ["Each cluster is a free molecule, whose name gives the bond that breaks after a dash, or as atoms 1 and 2 of its SMILES, and one step's rate isn't a film's etch rate. The functionals' values are def2-TZVPD single points by PySCF 2.15.1, in SMD water unless another continuum is named, on B3LYP-D4's structures, which a learned potential proposed, and with B3LYP-D4's vibrations. Any CCSD(T) is Psi4 1.11's DLPNO, with MP2's correction to the basis limit and ωB97M-V's solvation. The separate reactants are the cluster alone, and the etchant with its waters, each at 1 mol/L but for water, which is pure. Every method's barrier is along the path whose top is the lowest found by ωB97M-V, though it may start from a minimum beside that path, and every method's highest free energy is on that same path, which needn't be the lowest by the other methods. These calculations missed their check against measurements. ωB97M-V's barriers are 13 kJ/mol (17%) off on average for molecules in water, and order 49 of 53 clearly different pairs rightly, but its differences are about as far off as the measured ones are large. Against films' etch rates it's 27 kJ/mol (30%) off for Si, Ge and their compounds, and 44 (54%) too low for metals' oxides. It orders only 24 of 35 clear pairs of films rightly, and wrongly makes nitride faster than silica in dilute HF, and Ge slower than Si in H₂O₂.", "A metal starts with at most four neighbours here, fewer than it has in many solids, and so may react far more easily than its film. Its levels include its uptake of water, which is taken to be fast, so they aren't like for like with a nonmetal's. It can take up only the case's own few waters, which it shares with any second metal, so it may still have too few.", "The etchant's parts start together, and the cost of bringing them together from a dilute bath is left out."], "members": [{"member": "Al(OH)F(H₂O)–NHAl(OH)₂(H₂O)", "ωB97M-V": 23.2, "PBE0-D3(BJ)": 31.0, "r²SCAN-D4": 22.7, "LC-ωPBE-D3(BJ)": 27.7, "ωB97M-V in C-PCM": 11.5}, {"member": "Ga(OH)F(H₂O)–NHGa(OH)₂(H₂O)", "ωB97M-V": 10.6, "PBE0-D3(BJ)": 12.0, "r²SCAN-D4": 10.8, "LC-ωPBE-D3(BJ)": 18.0, "ωB97M-V in C-PCM": -11.3}, {"member": "In(OH)F(H₂O)–NHIn(OH)₂(H₂O)", "ωB97M-V": -47.6, "PBE0-D3(BJ)": -34.2, "r²SCAN-D4": -55.7, "LC-ωPBE-D3(BJ)": -35.0, "ωB97M-V in C-PCM": -73.6}, {"member": "Sc(OH)F(H₂O)–NHSc(OH)₂(H₂O)", "ωB97M-V": -87.7, "PBE0-D3(BJ)": -63.0, "r²SCAN-D4": -79.3, "LC-ωPBE-D3(BJ)": -77.0, "ωB97M-V in C-PCM": -118.5}], "agreement": {"margin": 4.0, "all methods": {"on_each_member's_sign": {"agree": 3, "disagree": 1}, "on_each_pair's_order": {"agree": 6, "disagree": 0}}, "PBE0-D3(BJ) against ωB97M-V": {"on_each_member's_sign": {"agree": 4, "disagree": 0}, "on_each_pair's_order": {"agree": 6, "disagree": 0}, "mean_difference": 11.8, "mean_absolute_difference_as_percent_of_the_mean_size": 28.0, "mean_absolute_difference_in_changes_between_members_as_percent_of_their_mean_size": 19.3}, "r²SCAN-D4 against ωB97M-V": {"on_each_member's_sign": {"agree": 4, "disagree": 0}, "on_each_pair's_order": {"agree": 6, "disagree": 0}, "mean_difference": 0.0, "mean_absolute_difference_as_percent_of_the_mean_size": 10.2, "mean_absolute_difference_in_changes_between_members_as_percent_of_their_mean_size": 12.8}, "LC-ωPBE-D3(BJ) against ωB97M-V": {"on_each_member's_sign": {"agree": 4, "disagree": 0}, "on_each_pair's_order": {"agree": 6, "disagree": 0}, "mean_difference": 8.8, "mean_absolute_difference_as_percent_of_the_mean_size": 20.8, "mean_absolute_difference_in_changes_between_members_as_percent_of_their_mean_size": 7.1}, "ωB97M-V in C-PCM against ωB97M-V": {"on_each_member's_sign": {"agree": 3, "disagree": 1}, "on_each_pair's_order": {"agree": 6, "disagree": 0}, "mean_difference": -22.6, "mean_absolute_difference_as_percent_of_the_mean_size": 53.5, "mean_absolute_difference_in_changes_between_members_as_percent_of_their_mean_size": 15.7}}}, {"quantity": "the free energy of the whole reaction with the neutral reagent, between separate molecules with no explicit water at 25 °C, in kJ/mol", "methods_and_checks": ["Each cluster is a free molecule, whose name gives the bond that breaks after a dash, or as atoms 1 and 2 of its SMILES, and one step's rate isn't a film's etch rate. The functionals' values are def2-TZVPD single points by PySCF 2.15.1, in SMD water unless another continuum is named, on B3LYP-D4's structures, which a learned potential proposed, and with B3LYP-D4's vibrations. Any CCSD(T) is Psi4 1.11's DLPNO, with MP2's correction to the basis limit and ωB97M-V's solvation. The separate reactants are the cluster alone, and the etchant with its waters, each at 1 mol/L but for water, which is pure.", "Against eight measured equilibria, ωB97M-V's net reactions are 28 kJ/mol (109%) too favourable for the four in which HF replaces a borate's OH, and 6 (47%) off on average for the rest."], "members": [{"member": "Al(OH)F(H₂O)–NHAl(OH)₂(H₂O)", "note": "The form of [OH][Al]([OH])(<-[OH2])[NH][Al]([OH])(<-[OH2])[F] that is used has NH₂(Al)(Al) and OH(Al) in place of the named form's NH(Al)(Al) and OH₂(Al), since none was found that is clearly lower by ωB97M-V. The form of [NH2][Al]([OH])([OH])<-[OH2] that is used has NH₃(Al) and OH(Al) in place of the named form's NH₂(Al) and OH₂(Al), since none was found that is clearly lower by ωB97M-V.", "ωB97M-V": -68.1, "PBE0-D3(BJ)": -64.2, "r²SCAN-D4": -64.5, "LC-ωPBE-D3(BJ)": -64.7, "CCSD(T)": -71.9, "ωB97M-V in C-PCM": -57.5}, {"member": "Ga(OH)F(H₂O)–NHGa(OH)₂(H₂O)", "note": "The form of [OH][Ga]([OH])(<-[OH2])[NH][Ga]([OH])(<-[OH2])[F] that is used has NH₂(Ga)(Ga) and OH(Ga) in place of the named form's NH(Ga)(Ga) and OH₂(Ga), since none was found that is clearly lower by ωB97M-V. The form of [NH2][Ga]([OH])([OH])<-[OH2] that is used has NH₃(Ga) and OH(Ga) in place of the named form's NH₂(Ga) and OH₂(Ga), since none was found that is clearly lower by ωB97M-V.", "ωB97M-V": -65.8, "PBE0-D3(BJ)": -62.8, "r²SCAN-D4": -63.0, "LC-ωPBE-D3(BJ)": -60.7, "CCSD(T)": -66.2, "ωB97M-V in C-PCM": -57.4}, {"member": "In(OH)F(H₂O)–NHIn(OH)₂(H₂O)", "note": "The form of [OH][In]([OH])(<-[OH2])[NH][In]([OH])(<-[OH2])[F] that is used has NH₂(In)(In) and OH(In) in place of the named form's NH(In)(In) and OH₂(In), since none was found that is clearly lower by ωB97M-V. The form of [NH2][In]([OH])([OH])<-[OH2] that is used has NH₃(In) and OH(In) in place of the named form's NH₂(In) and OH₂(In), since none was found that is clearly lower by ωB97M-V.", "ωB97M-V": -78.8, "PBE0-D3(BJ)": -75.7, "r²SCAN-D4": -77.2, "LC-ωPBE-D3(BJ)": -73.4, "CCSD(T)": -78.5, "ωB97M-V in C-PCM": -74.8}, {"member": "Sc(OH)F(H₂O)–NHSc(OH)₂(H₂O)", "note": "The form of [OH][Sc]([OH])(<-[OH2])[NH][Sc]([OH])(<-[OH2])[F] that is used has NH₂(Sc)(Sc) and OH(Sc) in place of the named form's NH(Sc)(Sc) and OH₂(Sc), since none was found that is clearly lower by ωB97M-V. The form of [NH2][Sc]([OH])([OH])<-[OH2] that is used has NH₃(Sc) and OH(Sc) in place of the named form's NH₂(Sc) and OH₂(Sc), since none was found that is clearly lower by ωB97M-V.", "ωB97M-V": -113.4, "PBE0-D3(BJ)": -109.1, "r²SCAN-D4": -112.1, "LC-ωPBE-D3(BJ)": -109.3, "CCSD(T)": -114.2, "ωB97M-V in C-PCM": -107.0}], "agreement": {"margin": 4.0, "all methods": {"on_each_member's_sign": {"agree": 4, "disagree": 0}, "on_each_pair's_order": {"agree": 5, "disagree": 0, "too_close_to_tell": 1}}, "PBE0-D3(BJ) against ωB97M-V": {"on_each_member's_sign": {"agree": 4, "disagree": 0}, "on_each_pair's_order": {"agree": 5, "disagree": 0, "too_close_to_tell": 1}, "mean_difference": 3.57, "mean_absolute_difference_as_percent_of_the_mean_size": 4.4, "mean_absolute_difference_in_changes_between_members_as_percent_of_their_mean_size": 3.1}, "r²SCAN-D4 against ωB97M-V": {"on_each_member's_sign": {"agree": 4, "disagree": 0}, "on_each_pair's_order": {"agree": 5, "disagree": 0, "too_close_to_tell": 1}, "mean_difference": 2.32, "mean_absolute_difference_as_percent_of_the_mean_size": 2.9, "mean_absolute_difference_in_changes_between_members_as_percent_of_their_mean_size": 5.3}, "LC-ωPBE-D3(BJ) against ωB97M-V": {"on_each_member's_sign": {"agree": 4, "disagree": 0}, "on_each_pair's_order": {"agree": 5, "disagree": 0, "too_close_to_tell": 1}, "mean_difference": 4.5, "mean_absolute_difference_as_percent_of_the_mean_size": 5.5, "mean_absolute_difference_in_changes_between_members_as_percent_of_their_mean_size": 4.6}, "CCSD(T) against ωB97M-V": {"on_each_member's_sign": {"agree": 4, "disagree": 0}, "on_each_pair's_order": {"agree": 5, "disagree": 0, "too_close_to_tell": 1}, "mean_difference": -1.18, "mean_absolute_difference_as_percent_of_the_mean_size": 1.6, "mean_absolute_difference_in_changes_between_members_as_percent_of_their_mean_size": 8.3}, "ωB97M-V in C-PCM against ωB97M-V": {"on_each_member's_sign": {"agree": 4, "disagree": 0}, "on_each_pair's_order": {"agree": 5, "disagree": 0, "too_close_to_tell": 1}, "mean_difference": 7.35, "mean_absolute_difference_as_percent_of_the_mean_size": 9.0, "mean_absolute_difference_in_changes_between_members_as_percent_of_their_mean_size": 14.2}}}]}